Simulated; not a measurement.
{"material": "amorphous Ge₂₄Sn₈Te₆₈", "family": "selector and phase-change alloys", "design": {"base": "Te", "second": "Ge", "second_percent": 24, "third": "Sn", "third_percent": 8, "fourth": null, "fourth_percent": 0}, "nominal_atomic_percent": {"Ge": 24.0, "Sn": 8.0, "Te": 68.0}, "method": "One cell of this glass, which learned potentials quenched from the melt and DFT then relaxed. One cell's values scatter about the glass's. The melts were cooled under a load, which was chosen to bring six trial glasses near their measured densities. So fast a quench leaves more disorder than a real glass has, and the composition may really crystallise or unmix. VASP then calculated the cells in r²SCAN+rVV10 at one k-point, without spin. A cell counts as relaxed if no force is over 0.15 eV/Å. A learned potential proposes how the ions follow a strain or a field, and directions in which it slides are pinned. That can leave one cell's modulus a fifth too high. The moduli are Voigt's averages, an upper bound. Neighbours are counted within 0.4 Å of the sum of their covalent radii but not across four-membered rings, and their means are over the atoms. The mean bond length averages each kind of bond's median. The formation energy is from the elements' crystals and molecules, whose runs had their own cutoff and k-meshes, with no correction. The electrons' responses are plain r²SCAN's. The spectrum is of independent electrons on a finer mesh, with the empty bands raised by HSE06's shift. Tauc's line is fitted where α is 100,000 to 400,000 per cm. The index is at 1550 nm, from that spectrum alone. The index leaves out the defects' absorption, below the Tauc gap or under 0.25 eV in r²SCAN. A nearly gapless cell's index can be a fifth from the others'.", "check_against_measurements": {"summary": "Against measurements on chalcogenide films and glasses, this method's mean error, and its root-mean-square error in a change, were: density 3% low and 4% (32 cases, and 1 with no value); Young's modulus 14% low and 20% (32 cases); index 7% high and 11% (18 cases); dielectric constant κ 4% high and 24% (8 cases, and 2 with no value); Tauc gap 22% low and 29% (27 cases). Over amorphous materials of all sorts, they were 1% high and 2% for 50 bond lengths, and 1% high and 13% for 53 coordination numbers. Between like materials the Tauc gap did no better than predicting no change. There were too few cases to judge dielectric constant κ. No formation energy or thermal conductivity was compared.", "properties": {"density": {"bar": "met", "least_change_taken_as_resolved": "10%"}, "Young's modulus": {"bar": "missed, with an error in a change of 20%, against a bar of 13% and 44% for predicting no change", "least_change_taken_as_resolved": "22%"}, "refractive index": {"bar": "missed, with an error in a change of 11%, against a bar of 3.5% and 22% for predicting no change", "least_change_taken_as_resolved": "13%"}, "mean bond length": {"bar": "missed, with an error in a change of 2.7% among films, against a bar of 2% and 22% for predicting no change", "least_change_taken_as_resolved": "4%"}, "mean coordination number": {"bar": "missed, with an error in a change of 13% (15% among films), against a bar of 10% and 69% for predicting no change", "least_change_taken_as_resolved": "17%"}}, "failed": {"Tauc gap, between like materials": "an error in a change of 29%, against a bar of 9% and 24% for predicting no change"}}, "atoms_in_the_cell": {"Ge": 24, "Sn": 8, "Te": 68}, "density_g_per_cm3": 5.544, "youngs_modulus_gpa": 21.328, "mean_coordination": 2.72, "mean_bond_length_angstrom": 2.759, "formation_energy_ev_per_atom": 0.03, "refractive_index": 4.635, "tauc_gap_ev": 0.417, "bulk_modulus_gpa": 18.823, "shear_modulus_gpa": 8.133, "hse06_gap_between_levels_at_gamma_ev": 0.302, "failures": ["It gave no response to a field. Its gap in r²SCAN is under 0.25 eV, which is too narrow for a finite field."], "structure_from_the_learned_potential": {"cubic_cell_side_angstrom": 14.942, "positions_angstrom": {"Ge": [[4.05, 12.086, 11.91], [6.277, 10.403, 5.363], [8.23, 0.411, 0.088], [11.807, 10.307, 9.238], [9.404, 8.175, 5.774], [13.599, 2.728, 4.913], [11.902, 10.615, 13.175], [2.006, 11.013, 6.796], [12.34, 4.812, 2.111], [5.095, 1.474, 1.316], [3.88, 13.076, 3.266], [6.701, 9.618, 14.046], [13.182, 2.557, 8.645], [10.999, 13.718, 8.232], [9.872, 4.537, 4.694], [0.347, 11.16, 10.563], [5.62, 8.001, 5.824], [2.727, 0.497, 10.677], [13.307, 4.852, 6.033], [0.607, 12.089, 2.368], [7.328, 0.881, 4.344], [6.033, 10.794, 9.207], [0.376, 8.542, 0.787], [0.058, 0.043, 0.141]], "Sn": [[14.089, 7.407, 11.743], [1.803, 2.047, 7.354], [1.647, 7.101, 6.125], [3.108, 8.272, 12.406], [10.47, 6.254, 9.22], [10.18, 4.215, 12.267], [4.284, 4.18, 10.071], [5.85, 0.784, 8.612]], "Te": [[12.77, 8.688, 1.374], [4.351, 10.805, 14.215], [11.998, 0.548, 10.07], [9.377, 1.2, 10.895], [0.734, 5.978, 0.642], [10.383, 0.216, 6.166], [4.556, 3.196, 7.379], [11.146, 8.462, 11.556], [10.453, 14.655, 13.797], [13.639, 0.707, 6.528], [9.451, 11.873, 12.841], [4.933, 6.987, 3.533], [11.345, 2.596, 3.556], [14.366, 8.931, 9.245], [3.399, 10.345, 10.091], [2.903, 2.456, 0.223], [11.598, 8.092, 7.165], [3.04, 14.337, 8.336], [13.021, 10.772, 3.422], [1.975, 13.646, 12.396], [13.018, 6.268, 14.389], [11.131, 4.006, 7.283], [7.598, 6.813, 7.046], [0.548, 9.646, 13.318], [7.803, 2.866, 14.133], [6.529, 7.37, 0.346], [5.836, 14.263, 14.923], [8.331, 2.556, 8.682], [7.665, 14.137, 6.314], [12.65, 4.866, 10.722], [13.9, 0.199, 2.518], [9.328, 8.14, 3.157], [4.198, 4.377, 13.697], [0.24, 5.298, 7.774], [5.684, 11.201, 2.957], [5.658, 7.144, 11.212], [10.111, 6.96, 13.728], [13.761, 12.559, 14.778], [5.071, 12.063, 6.907], [0.278, 12.753, 8.235], [3.714, 6.756, 0.18], [8.546, 10.936, 0.378], [4.702, 0.706, 3.853], [13.984, 2.032, 13.593], [1.657, 6.099, 11.216], [13.02, 6.533, 4.13], [2.776, 5.421, 4.217], [11.765, 12.651, 1.755], [0.989, 2.341, 10.181], [8.983, 14.893, 2.557], [2.664, 13.702, 1.058], [9.27, 12.201, 9.343], [9.661, 5.608, 1.96], [6.841, 3.402, 1.753], [7.239, 4.672, 10.333], [12.645, 11.921, 7.174], [12.813, 12.141, 11.168], [11.421, 2.543, 14.468], [0.094, 9.365, 5.649], [2.058, 9.728, 2.268], [3.858, 7.739, 7.715], [7.461, 3.385, 5.148], [8.867, 10.711, 5.481], [6.221, 13.006, 10.805], [4.948, 1.653, 11.451], [7.455, 9.187, 11.583], [1.787, 12.955, 4.852], [0.497, 2.492, 3.128]]}}, "structure_relaxed_by_dft": {"cubic_cell_side_angstrom": 15.045, "positions_angstrom": {"Ge": [[3.955, 12.29, 11.941], [6.327, 10.437, 5.445], [8.386, 0.358, 0.009], [12.048, 10.171, 9.353], [9.428, 8.138, 5.961], [13.721, 2.759, 4.937], [11.732, 10.581, 13.258], [1.982, 11.106, 6.77], [12.367, 4.848, 2.159], [5.265, 1.428, 1.412], [3.914, 13.114, 3.328], [6.564, 9.858, 14.117], [13.392, 2.405, 8.576], [11.131, 13.661, 8.243], [9.89, 4.573, 4.742], [0.343, 11.274, 10.704], [5.645, 8.038, 5.965], [2.739, 0.609, 10.634], [13.396, 4.85, 6.133], [0.701, 12.142, 2.182], [7.513, 0.675, 4.395], [5.929, 10.92, 9.285], [0.33, 8.552, 0.806], [0.269, 0.239, 0.12]], "Sn": [[14.061, 7.383, 11.917], [1.986, 2.267, 7.28], [1.537, 7.198, 6.146], [3.006, 8.375, 12.561], [10.471, 6.074, 9.238], [10.317, 4.154, 12.369], [4.205, 4.263, 10.294], [5.961, 0.916, 8.717]], "Te": [[12.829, 8.697, 1.457], [4.15, 10.942, 14.238], [12.282, 0.32, 10.022], [9.749, 1.238, 10.882], [0.696, 6.005, 0.622], [10.603, 15.04, 6.117], [4.72, 3.41, 7.575], [11.083, 8.451, 11.613], [10.589, 14.675, 13.711], [13.94, 0.66, 6.46], [9.366, 11.963, 12.79], [4.853, 7.052, 3.678], [11.424, 2.647, 3.579], [14.509, 8.947, 9.443], [3.302, 10.487, 10.169], [3.07, 2.481, 0.381], [11.659, 7.973, 7.303], [3.048, 14.56, 8.297], [13.203, 10.948, 3.258], [1.818, 13.876, 12.298], [13.059, 6.227, 14.54], [11.234, 3.883, 7.334], [7.59, 6.809, 7.243], [0.407, 9.654, 13.424], [7.922, 2.781, 14.133], [6.413, 7.812, 0.615], [5.961, 14.353, 15.024], [8.347, 2.819, 9.002], [7.889, 14.178, 6.497], [12.771, 4.902, 10.721], [14.016, 0.341, 2.413], [9.374, 8.176, 3.334], [4.277, 4.436, 13.926], [0.229, 5.389, 7.879], [5.649, 11.19, 3.009], [5.55, 7.288, 11.226], [10.166, 6.901, 13.785], [14.138, 12.861, 14.738], [5.135, 12.197, 6.904], [0.279, 12.841, 8.31], [3.746, 6.853, 0.209], [8.424, 11.208, 0.294], [4.843, 0.552, 3.966], [14.155, 2.083, 13.477], [1.554, 6.122, 11.473], [13.111, 6.527, 4.181], [2.737, 5.44, 4.355], [12.005, 12.779, 1.475], [1.085, 2.529, 10.137], [9.136, 14.897, 2.504], [2.799, 13.776, 1.047], [9.189, 12.396, 9.298], [9.669, 5.645, 2.056], [7.129, 3.292, 1.8], [7.202, 4.901, 10.811], [12.816, 11.81, 7.317], [12.836, 12.117, 11.312], [11.635, 2.368, 14.504], [0.01, 9.498, 5.67], [2.104, 9.756, 2.196], [3.737, 7.907, 7.735], [7.447, 3.252, 4.938], [8.938, 10.692, 5.613], [6.139, 13.191, 10.828], [4.938, 1.68, 11.556], [7.366, 9.35, 11.667], [1.728, 13.02, 4.783], [0.459, 2.65, 3.066]]}}, "run_times": ["melt and quench on a learned NEP in LAMMPS, and an anneal on PET-MAD-S 1.6, 6 runs (100 atoms): 1,312 to 1,496 s each on 4 vCPUs (AMD EPYC).", "r²SCAN+rVV10 relaxation in VASP, 6 runs (100 atoms): 696 to 3,464 s each on 16 vCPUs (AMD EPYC, Intel Xeon).", "r²SCAN response to a field in VASP, with no result, 3 runs: 91 to 8,518 s each on 16 vCPUs (AMD EPYC).", "r²SCAN+rVV10 elastic constants in VASP, 6 runs (100 atoms): 749 to 1,378 s each on 16 vCPUs (AMD EPYC, Intel Xeon).", "HSE06 levels in VASP, 4 runs (100 atoms): 212 to 261 s each on 16 vCPUs (AMD EPYC).", "r²SCAN optical spectrum in VASP, 4 runs (100 atoms): 432 to 802 s each on 16 vCPUs (AMD EPYC, Intel Xeon).", "r²SCAN response to a field in VASP (100 atoms): 3,619 s on 16 vCPUs (AMD EPYC).", "r²SCAN+rVV10 force constants in VASP (100 atoms): 664 s on 16 vCPUs (Intel Xeon)."]}